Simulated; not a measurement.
{"formula": "Li2B6O9F2", "space_group": "Cc", "property": "point defect", "of": {"defect": "Be on B's site", "site": ["B", "4a", 0.039, 0.3683, 0.6027]}, "method": {"name": "r²SCAN supercell at one k-point, searched from several starting structures in PBEsol, corrected for its size, and set against HSE06's band edges", "program": "VASP 6.6.1, with our DFT code for the band edges and the permittivity, and pydefect 0.10.1 for the correction", "known_error": "Twenty-four acceptors' levels were 0.26 eV from measured ones on average, and mostly too deep, and localised holes were up to 0.8 eV too deep; formation energies were 0.5 eV off for Schottky and Frenkel pairs, nearly all in halides, and a like calculation of neutral oxygen vacancies was 0.8 eV off."}, "notes": ["The remaining notes are on the crystal's structure and ground state.", "The gap in r²SCAN is typically 20 to 30% too narrow, by our tests."], "caution": "Some of these results are doubtful; see the notes after them.", "values": {"host_band_gap_eV": 8.12, "stable_charges": [0, -1], "further_charges_may_be_stable": true, "transition_levels": [{"charges": "0/-1", "above_valence_band_eV": 3.09, "below_conduction_band_eV": 5.03, "kind": "hole localised at the defect"}], "formation_energy_with_fermi_level_at_valence_band_top_eV": {"0": 1.65, "-1": 4.74}, "formation_energy_with_fermi_level_in_mid_gap_eV": 0.68, "growth_for_these_energies": {"favours_the_defect": "most", "chemical_potentials_from_elements_at_0_K_eV": {"Be": -5.13, "B": -4.73}, "in_equilibrium_with": ["O₂ gas at 1000 K and 1 bar", "solid LiF from the Materials Project", "solid LiB₃O₅ from the Materials Project", "solid Be₂(BO₃)F from the Materials Project"]}, "unpaired_electrons": {"0": 1, "-1": 0}, "capture_of_a_carrier": {"charge_before": 0, "captures": "electron", "zero_phonon_line_eV": 5.03, "relaxation_energy_eV": 2.42, "mean_phonon_energy_meV": 85, "huang_rhys_factor": null, "classical_barrier_to_nonradiative_capture_eV": 0.71, "emission_peak_if_radiative_eV": 2.61, "emission_width_at_300_K_eV": 1.11}}, "structure": {"cell": {"a": 4.817, "b": 16.19, "c": 10.027, "beta": 91.91}, "sites": [["Li", "4a", 0, 0.036, 0], ["Li", "4a", 0.0807, 0.2545, 0.17], ["B", "4a", -0.007, 0.0951, 0.707], ["B", "4a", 0.039, 0.3683, 0.6027], ["B", "4a", 0.2295, 0.2573, 0.4608], ["B", "4a", 0.245, 0.4663, 0.765], ["B", "4a", 0.3429, 0.1634, 0.8754], ["B", "4a", 0.4835, 0.148, 0.3419], ["O", "4a", 0.0235, 0.269, 0.3651], ["O", "4a", 0.1549, 0.4178, 0.868], ["O", "4a", 0.1813, 0.153, 0.7664], ["O", "4a", 0.192, 0.4442, 0.6355], ["O", "4a", 0.2514, 0.3057, 0.5701], ["O", "4a", 0.342, 0.1174, 0.9892], ["O", "4a", 0.3822, 0.1636, 0.2157], ["O", "4a", 0.3951, 0.4656, 0.3027], ["O", "4a", 0.4248, 0.1974, 0.4483], ["F", "4a", 0.1241, 0.054, 0.6004], ["F", "4a", 0.2654, 0.3597, 0.1516]], "relaxed_in": "r²SCAN", "starting_structure": "a calculated one from the Materials Project"}, "ground_state": {"method": "r²SCAN", "program": "our DFT code", "energy_above_hull_meV_per_atom": 0, "magnetic_order": "none"}, "notes_on_the_results": {"notes": ["Charges from +1 to −1 were calculated, in a supercell of 114 atoms whose images lie 10.9 Å apart. There, at one mean-value k-point, away from Γ, VASP relaxed eleven defect structures with PBEsol, and then, with r²SCAN, the best at each charge that the defect held. A relaxation stops, often at its first step in the second functional, once it is predicted to gain under 4 meV more in the first or 8 meV in the second, and that gain is counted. One that runs out of steps may have up to 50 meV left. The size correction (after Kumagai and Oba) uses a static permittivity of 4.5 to 4.9 by axis. Of three sites it is on the one that is lowest at a charge of −1, by 0.16 and 0.34 eV in PBEsol. Its other charges were started only there, and on another site its levels may differ. Of the six sites that B has, only three were calculated.", "Aligned by the mean electrostatic potential, HSE06's valence-band top lies 0.85 eV below r²SCAN's, and its conduction-band bottom 0.34 eV above r²SCAN's, whose gap is 6.93 eV with the supercell's settings. Unless it is said below, a deep level stays put while those edges move, so its depth changes by that edge's shift.", "At the level (0/−1) the hole is localised on a pair of O that were 2.65 Å apart. Its energy is taken from the orbital that it empties, in the distorted cell with that orbital filled, since r²SCAN would spread it out, and moves with the valence-band top from r²SCAN to HSE06. It isn't known whether the defect can turn positive, since no starting structure put a second hole into the first one's distortion.", "At a charge of −1, it has 4 O at 1.60 to 1.64 Å, where B had 4 O at 1.47 Å. At a charge of 0 the defect has the localised hole. It is shared by two O, which close from 2.65 to 2.20 Å and hold 48% and 43% of its orbital.", "At a charge of 0 the defect can capture an electron from the conduction-band bottom, which frees 5.03 eV. The atoms then move, by 7.1 amu^½ Å in mass-weighted distance, and give 2.42 eV to phonons, so the emission peaks at 2.61 eV. Of that relaxation, 0.41 eV is the correction for the cell's size, mostly for the ions' polarisation beyond it. The motion and its forces are only those within the cell. By the forces that set off that motion, the phonons' mean energy is 85 meV, and so the Huang–Rhys factor is 28. That makes the band 1.07 eV wide at half its height in the cold, and 1.11 eV at 300 K. The two states' parabolas cross 0.71 eV up, which is the classical barrier to capture without light. Any error in HSE06's gap passes into these energies. Stiff modes rule the phonons' mean energy, and far softer ones the atoms' motion, so that Huang–Rhys factor can't be trusted. The electron is taken from its band's edge, though by this method it first traps itself in this crystal, by perhaps 1.62 eV, which would lower the zero-phonon line by as much. In our tests in GaN, this method's emission peaks were 0.15 to 0.9 eV too low.", "By this method a hole also traps itself in the perfect crystal, by 1.26 eV, so no more than the rest of its depth binds it to the defect.", "F₂ and O₂ are taken as no richer than at 1000 K and 1 bar, and all else is at 0 K. With the Fermi level less than 3.38 eV below the conduction-band bottom its energy is below zero, so it would form until it had pushed the Fermi level back.", "Only the nearest neighbours are listed, so longer bonds may be left out. HSE06 often makes so wide a gap too narrow, by a few tenths of an eV or, in the widest, by over 2 eV, so levels may lie further from one edge or both than is given, and one just inside the true gap may be missed. The edges' error also passes into the formation energies of charged states, and of those with a shallow or localised carrier."]}, "run_times": {"this_property": ["Our DFT code, r²SCAN single point (38 atoms, 30 k-points): 26 s on 4 vCPUs (Intel Xeon).", "Our DFT code, HSE06 single point with band energies (38 atoms, 20 k-points, bands at 1 k-point): 94 s on 16 vCPUs (AMD EPYC).", "Our DFT code, r²SCAN single point with band energies (38 atoms, 48 k-points, bands at 4 k-points): 9 s on 16 vCPUs (AMD EPYC).", "Our DFT code, r²SCAN DFPT Γ-point phonons, permittivity and Born charges with their ground state (38 atoms, 30 k-points, further k-points of its own for the field's response): 99 s on 16 vCPUs (AMD EPYC).", "pydefect, finite-size charge corrections, 20 runs: 2 to 4 s each on 4 vCPUs, summing to 54 s.", "Its runs, timed or not, include those on the perfect crystal, and any on an element, but not those behind its hull of competing phases."]}}